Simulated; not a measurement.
{"series": "Capture at the levels of Hf_Al–H_i in wurtzite AlN", "what_changes": "the charge", "about": "These values are gathered from the members' own records, and the series may have further members that aren't given here. A pair of members is compared in the methods that have both. The methods disagree on it if two put it in opposite orders, each by more than any stated margin, and it's otherwise too close to tell if one is within that margin. Signs are counted likewise. A percentage is null where the mean size is within the margin. Agreement between methods doesn't show that they're right.", "quantities": [{"quantity": "the level above the valence band, in eV", "methods_and_checks": ["DFT, in supercells of 120 to 224 sites, with the screened hybrid HSE06, r²SCAN with 1/ε∞ of exact exchange (DD-r²SCAN), the middle-range hybrid HISS and plain r²SCAN. Each has its own band edges and its own curves, along the line between the two charges' minima. A small v is a vacancy. HSE06's levels passed their lab check, missing 55 measured ones, mostly in Si, Ge and GaN, by 0.13 eV on average (10% of the gap), while HISS's and r²SCAN's failed it. HSE06's differences within a host missed by 0.14 eV, nearly their own mean size, its only three in oxides were about 0.4 eV too shallow, and no gate oxide or silicon nitride was checked."], "members": [{"member": "(+1/0)", "note": "+1 is never the stable charge.", "HSE06": 1.34, "DD-r²SCAN": 1.79, "HISS": 1.67, "r²SCAN": 0.86}, {"member": "(0/-1)", "note": "Its own record has further notes.", "HSE06": 5.44, "DD-r²SCAN": 5.94, "HISS": 5.99, "r²SCAN": 4.84}], "agreement": {"margin": 0.03, "all methods": {"on_each_member's_sign": {"agree": 2, "disagree": 0}, "on_each_pair's_order": {"agree": 1, "disagree": 0}}, "DD-r²SCAN against HSE06": {"on_each_member's_sign": {"agree": 2, "disagree": 0}, "on_each_pair's_order": {"agree": 1, "disagree": 0}, "mean_difference": 0.475, "mean_absolute_difference_as_percent_of_the_mean_size": 14.0, "mean_absolute_difference_in_changes_between_members_as_percent_of_their_mean_size": 1.2}, "HISS against HSE06": {"on_each_member's_sign": {"agree": 2, "disagree": 0}, "on_each_pair's_order": {"agree": 1, "disagree": 0}, "mean_difference": 0.44, "mean_absolute_difference_as_percent_of_the_mean_size": 13.0, "mean_absolute_difference_in_changes_between_members_as_percent_of_their_mean_size": 5.4}, "r²SCAN against HSE06": {"on_each_member's_sign": {"agree": 2, "disagree": 0}, "on_each_pair's_order": {"agree": 1, "disagree": 0}, "mean_difference": -0.54, "mean_absolute_difference_as_percent_of_the_mean_size": 15.9, "mean_absolute_difference_in_changes_between_members_as_percent_of_their_mean_size": 2.9}}}, {"quantity": "the mean of the two charges' relaxation energies, in eV", "methods_and_checks": ["DFT, in supercells of 120 to 224 sites, with the screened hybrid HSE06, r²SCAN with 1/ε∞ of exact exchange (DD-r²SCAN), the middle-range hybrid HISS and plain r²SCAN. Each has its own band edges and its own curves, along the line between the two charges' minima. A small v is a vacancy. These missed their lab check: 20 in HSE06, mostly in GaN, were too large by 0.17 eV on average (53% of their mean), as an offset and not a factor, though changes within a host were good to 28%."], "members": [{"member": "(+1/0)", "note": "+1 is never the stable charge.", "HSE06": 1.13, "DD-r²SCAN": 1.22, "HISS": 1.3, "r²SCAN": 0.98}, {"member": "(0/-1)", "note": "Its own record has further notes.", "HSE06": 0.93, "DD-r²SCAN": 1.04, "HISS": 1.02, "r²SCAN": 0.96}], "agreement": {"margin": 0.03, "all methods": {"on_each_member's_sign": {"agree": 2, "disagree": 0}, "on_each_pair's_order": {"agree": 0, "disagree": 0, "too_close_to_tell": 1}}, "DD-r²SCAN against HSE06": {"on_each_member's_sign": {"agree": 2, "disagree": 0}, "on_each_pair's_order": {"agree": 1, "disagree": 0}, "mean_difference": 0.1, "mean_absolute_difference_as_percent_of_the_mean_size": 9.7, "mean_absolute_difference_in_changes_between_members_as_percent_of_their_mean_size": 10.0}, "HISS against HSE06": {"on_each_member's_sign": {"agree": 2, "disagree": 0}, "on_each_pair's_order": {"agree": 1, "disagree": 0}, "mean_difference": 0.13, "mean_absolute_difference_as_percent_of_the_mean_size": 12.6, "mean_absolute_difference_in_changes_between_members_as_percent_of_their_mean_size": 40.0}, "r²SCAN against HSE06": {"on_each_member's_sign": {"agree": 2, "disagree": 0}, "on_each_pair's_order": {"agree": 0, "disagree": 0, "too_close_to_tell": 1}, "mean_difference": -0.06, "mean_absolute_difference_as_percent_of_the_mean_size": 8.7, "mean_absolute_difference_in_changes_between_members_as_percent_of_their_mean_size": 90.0}}}, {"quantity": "the classical barrier to capturing an electron, in eV, where the level is in the gap and the curves give one under 2.5", "methods_and_checks": ["DFT, in supercells of 120 to 224 sites, with the screened hybrid HSE06, r²SCAN with 1/ε∞ of exact exchange (DD-r²SCAN), the middle-range hybrid HISS and plain r²SCAN. Each has its own band edges and its own curves, along the line between the two charges' minima. A small v is a vacancy. These missed their lab check: half of 16 in HSE06 were 0.12 to 2.3 eV where the measured activation energy is under 0.09, so a high one doesn't show that the real capture is slow."], "members": [{"member": "(+1/0)", "note": "+1 is never the stable charge.", "HSE06": 1.48, "DD-r²SCAN": 1.9, "HISS": 1.87, "r²SCAN": 1.49}, {"member": "(0/-1)", "note": "Its own record has further notes. DD-r²SCAN's and HISS's rest on an extended curve.", "HSE06": 0.17, "DD-r²SCAN": 0.02, "HISS": 0.04, "r²SCAN": 0.22}], "agreement": {"margin": 0.03, "all methods": {"on_each_member's_sign": {"agree": 1, "disagree": 0, "too_close_to_tell": 1}, "on_each_pair's_order": {"agree": 1, "disagree": 0}}, "DD-r²SCAN against HSE06": {"on_each_member's_sign": {"agree": 1, "disagree": 0, "too_close_to_tell": 1}, "on_each_pair's_order": {"agree": 1, "disagree": 0}, "mean_difference": 0.135, "mean_absolute_difference_as_percent_of_the_mean_size": 34.5, "mean_absolute_difference_in_changes_between_members_as_percent_of_their_mean_size": 43.5}, "HISS against HSE06": {"on_each_member's_sign": {"agree": 2, "disagree": 0}, "on_each_pair's_order": {"agree": 1, "disagree": 0}, "mean_difference": 0.13, "mean_absolute_difference_as_percent_of_the_mean_size": 31.5, "mean_absolute_difference_in_changes_between_members_as_percent_of_their_mean_size": 39.7}, "r²SCAN against HSE06": {"on_each_member's_sign": {"agree": 2, "disagree": 0}, "on_each_pair's_order": {"agree": 1, "disagree": 0}, "mean_difference": 0.03, "mean_absolute_difference_as_percent_of_the_mean_size": 3.6, "mean_absolute_difference_in_changes_between_members_as_percent_of_their_mean_size": 3.1}}}]}